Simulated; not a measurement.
{"formula": "Sr2MgSn", "space_group": "Fm-3m", "property": "Bader charges", "method": {"name": "r²SCAN, with Bader's analysis of the density", "program": "our DFT code", "known_error": "In our tests on over 100 crystals, our DFT code's and VASP's mean charges of an element differed by 0.01 e in the median, and by about 0.3 e at most, in perchlorates, where our DFT code's match a calculation with all the electrons."}, "notes": ["A Bader charge is not an oxidation state: in a salt it's usually smaller, and in an alloy it also counts how the atoms share the space.", "Our own script averages the atoms' charges, and gives any maximum of the density on a bond between two like atoms of a non-metal or metalloid to those atoms.", "Electrons between the atoms, as in an electride, count as an atom's unless the density has a maximum there.", "The values leave out spin–orbit coupling."], "values": {"mean_charges_e": {"Sr": 1.24, "Mg": -0.39, "Sn": -2.09}, "mean_basin_volumes_Å3": {"Sr": 22.7, "Mg": 34.2, "Sn": 55.0}}, "structure": {"cell": {"a": 8.135}, "sites": [["Sr", "8c", 0.25, 0.25, 0.25], ["Mg", "4a", 0, 0, 0], ["Sn", "4b", 0.5, 0.5, 0.5]], "relaxed_in": "r²SCAN", "starting_structure": "a calculated one from the Alexandria database"}, "ground_state": {"method": "r²SCAN", "program": "our DFT code", "energy_above_hull_meV_per_atom": 119, "magnetic_order": "none"}, "run_times": {"this_property": ["Our DFT code, r²SCAN single point with Bader charges (4 atoms, 12×12×12 k-mesh): 11 s on 4 vCPUs (AMD EPYC)."]}}